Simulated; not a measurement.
{"material": "amorphous Ba₀.₈Nb₀.₂O₁.₃ on GaN", "family": "amorphous insulators on GaN and silicon carbide", "design": {"channel": "GaN", "host": "Ba", "guest": "Nb", "share": 0.2, "nitrogen": 0}, "what": "one periodic stack of amorphous Ba₀.₈Nb₀.₂O₁.₃ and GaN(0001), with two interfaces", "formula": "Ba32Ga120Nb8H18N120O61", "method": "Quenched from the melt with the learned potential PET-MAD, and partly relaxed in r²SCAN with the channel's inner planes held. The barriers use this stack's line-up, HSE06 edges for the channel, and dielectric-dependent PBE0 edges for the vibrating glass. The channel is two mirrored halves, whose backs are capped with hydrogen and face each other across a gap.", "check_against_measurements": {"summary": "Barriers for holes were compared with 18 photoemission values from three groups, mostly of simple oxides on GaN. A change of insulator within one group's values was 0.63 eV off, against 1.03 eV for predicting no change, but among the metal oxides alone it was hardly better than predicting no change. Barriers for electrons failed the same check (1.6 eV off, no better than no change), and oxynitrides, the interface's own dipole and the other properties are unchecked.", "properties": {"barrier for holes": {"bar": "missed, with an error in a change of 0.63 eV, where 0.5 was allowed and predicting no change gives 1.03", "least_change_taken_as_resolved": "0.65 eV"}}, "failed": {"barrier for electrons": "an error in a change of 1.63 eV, against a bar of 0.50 and 1.60 for predicting no change"}}, "known_limit": "Against 12 measured cases on GaN and SiC, ten of this method's conduction edges were within about 0.8 eV, as often high as low. MgO's was about 3 eV too low, and that of an oxide of Al and Ti 1.5 eV too high. So a change in the barrier for electrons between insulators was no better than predicting none.", "caveats": ["By our own rule, a cell is partly crystallised if its cations' strongest Bragg peak is over half a perfect crystal's. Glassy ones have 0.15 to 0.4 of it, and some lie between.", "The hybrid's gaps of these glasses can miss those of real films by about 2 eV either way. Silica's is 9.9 eV against a measured 8.9 (Afanas'ev and Stesmans, 2000), and MgO's barriers on GaN are 2.3 eV for holes and 0.1 for electrons, against a measured 1.2 and 2.8 (Supardan and colleagues, 2019)."], "quench_ps": 13.8, "partly_crystallised": false, "strongest_bragg_peak_of_the_cations": 0.336, "barriers_ev": {"electrons": 0.786, "holes": 0.669}, "r2scan_gap_at_one_k_point_ev": 2.218, "largest_force_left_ev_angstrom": 0.087, "structure_from_learned_potential": {"lattice_angstrom": [[9.567, 5.524, 0.0], [-9.567, 5.524, 0.0], [0.0, 0.0, 50.927]], "sites_fractional": [["Ga", 0.0013, 0.5014, 0.5447], ["Ga", 0.1497, 0.818, 0.5521], ["Ga", 0.9968, 0.9993, 0.5533], ["Ga", 0.163, 0.3311, 0.5539], ["Ga", 0.3403, 0.6645, 0.5532], ["Ga", 0.3373, 0.1714, 0.5525], ["Ga", 0.5272, 0.5079, 0.5496], ["Ga", 0.6663, 0.8449, 0.5513], ["Ga", 0.4846, 0.9899, 0.5514], ["Ga", 0.6789, 0.3284, 0.5504], ["Ga", 0.8154, 0.6571, 0.5505], ["Ga", 0.8217, 0.1809, 0.5498], ["N", 0.1728, 0.6637, 0.5383], ["N", 0.3183, 0.9928, 0.5398], ["N", 0.1659, 0.1667, 0.54], ["N", 0.3421, 0.4958, 0.5412], ["N", 0.4954, 0.8314, 0.5381], ["N", 0.5103, 0.3332, 0.5385], ["N", 0.6688, 0.683, 0.536], ["N", 0.8354, 0.0141, 0.5401], ["N", 0.6487, 0.1536, 0.5361], ["N", 0.8346, 0.5017, 0.5376], ["N", 0.9872, 0.8273, 0.5391], ["N", 0.0002, 0.3341, 0.5378], ["Ga", 0.1699, 0.6685, 0.4995], ["Ga", 0.3316, 0.9995, 0.5009], ["Ga", 0.1665, 0.1664, 0.5012], ["Ga", 0.3344, 0.4995, 0.5013], ["Ga", 0.4997, 0.8333, 0.5001], ["Ga", 0.5005, 0.3324, 0.5001], ["Ga", 0.6669, 0.6693, 0.4988], ["Ga", 0.8339, 0.0014, 0.5009], ["Ga", 0.6638, 0.1643, 0.4989], ["Ga", 0.8321, 0.5004, 0.4988], ["Ga", 0.9984, 0.8332, 0.5006], ["Ga", 0.0007, 0.3317, 0.4992], ["N", 0.0, 0.5, 0.4874], ["N", 0.1667, 0.8333, 0.4874], ["N", 0.0, 0.0, 0.4874], ["N", 0.1667, 0.3333, 0.4874], ["N", 0.3333, 0.6667, 0.4874], ["N", 0.3333, 0.1667, 0.4874], ["N", 0.5, 0.5, 0.4874], ["N", 0.6667, 0.8333, 0.4874], ["N", 0.5, 0.0, 0.4874], ["N", 0.6667, 0.3333, 0.4874], ["N", 0.8333, 0.6667, 0.4874], ["N", 0.8333, 0.1667, 0.4874], ["Ga", 0.0, 0.5, 0.4489], ["Ga", 0.1667, 0.8333, 0.4489], ["Ga", 0.0, 0.0, 0.4489], ["Ga", 0.1667, 0.3333, 0.4489], ["Ga", 0.3333, 0.6667, 0.4489], ["Ga", 0.3333, 0.1667, 0.4489], ["Ga", 0.5, 0.5, 0.4489], ["Ga", 0.6667, 0.8333, 0.4489], ["Ga", 0.5, 0.0, 0.4489], ["Ga", 0.6667, 0.3333, 0.4489], ["Ga", 0.8333, 0.6667, 0.4489], ["Ga", 0.8333, 0.1667, 0.4489], ["N", 0.1667, 0.6667, 0.4364], ["N", 0.3333, 1.0, 0.4364], ["N", 0.1667, 0.1667, 0.4364], ["N", 0.3333, 0.5, 0.4364], ["N", 0.5, 0.8333, 0.4364], ["N", 0.5, 0.3333, 0.4364], ["N", 0.6667, 0.6667, 0.4364], ["N", 0.8333, 1.0, 0.4364], ["N", 0.6667, 0.1667, 0.4364], ["N", 0.8333, 0.5, 0.4364], ["N", 0.0, 0.8333, 0.4364], ["N", 1.0, 0.3333, 0.4364], ["Ga", 0.1667, 0.6667, 0.3979], ["Ga", 0.3333, 1.0, 0.3979], ["Ga", 0.1667, 0.1667, 0.3979], ["Ga", 0.3333, 0.5, 0.3979], ["Ga", 0.5, 0.8333, 0.3979], ["Ga", 0.5, 0.3333, 0.3979], ["Ga", 0.6667, 0.6667, 0.3979], ["Ga", 0.8333, 1.0, 0.3979], ["Ga", 0.6667, 0.1667, 0.3979], ["Ga", 0.8333, 0.5, 0.3979], ["Ga", 0.0, 0.8333, 0.3979], ["Ga", 1.0, 0.3333, 0.3979], ["N", 0.0, 0.5, 0.3854], ["N", 0.1667, 0.8333, 0.3854], ["N", 0.0, 0.0, 0.3854], ["N", 0.1667, 0.3333, 0.3854], ["N", 0.3333, 0.6667, 0.3854], ["N", 0.3333, 0.1667, 0.3854], ["N", 0.5, 0.5, 0.3854], ["N", 0.6667, 0.8333, 0.3854], ["N", 0.5, 0.0, 0.3854], ["N", 0.6667, 0.3333, 0.3854], ["N", 0.8333, 0.6667, 0.3854], ["N", 0.8333, 0.1667, 0.3854], ["Ga", 0.0, 0.5, 0.3469], ["Ga", 0.1667, 0.8333, 0.3469], ["Ga", 0.0, 0.0, 0.3469], ["Ga", 0.1667, 0.3333, 0.3469], ["Ga", 0.3333, 0.6667, 0.3469], ["Ga", 0.3333, 0.1667, 0.3469], ["Ga", 0.5, 0.5, 0.3469], ["Ga", 0.6667, 0.8333, 0.3469], ["Ga", 0.5, 0.0, 0.3469], ["Ga", 0.6667, 0.3333, 0.3469], ["Ga", 0.8333, 0.6667, 0.3469], ["Ga", 0.8333, 0.1667, 0.3469], ["N", 0.1667, 0.6667, 0.3344], ["N", 0.3333, 1.0, 0.3344], ["N", 0.1667, 0.1667, 0.3344], ["N", 0.3333, 0.5, 0.3344], ["N", 0.5, 0.8333, 0.3344], ["N", 0.5, 0.3333, 0.3344], ["N", 0.6667, 0.6667, 0.3344], ["N", 0.8333, 1.0, 0.3344], ["N", 0.6667, 0.1667, 0.3344], ["N", 0.8333, 0.5, 0.3344], ["N", 0.0, 0.8333, 0.3344], ["N", 1.0, 0.3333, 0.3344], ["H", 0.3333, 1.0, 0.3143], ["H", 0.1667, 0.1667, 0.3143], ["H", 0.3333, 0.5, 0.3143], ["H", 0.5, 0.8333, 0.3143], ["H", 0.6667, 0.6667, 0.3143], ["H", 0.6667, 0.1667, 0.3143], ["H", 0.8333, 0.5, 0.3143], ["H", 0.0, 0.8333, 0.3143], ["H", 1.0, 0.3333, 0.3143], ["Ga", 0.9836, 0.4897, 0.0002], ["Ga", 0.1437, 0.8171, 0.0011], ["Ga", 0.0, 0.0065, 0.9976], ["Ga", 0.1663, 0.3373, 0.9985], ["Ga", 0.3399, 0.6659, 0.9974], ["Ga", 0.3367, 0.1714, 0.997], ["Ga", 0.5239, 0.5043, 0.9985], ["Ga", 0.67, 0.8423, 0.9998], ["Ga", 0.4881, 0.9906, 0.0004], ["Ga", 0.6798, 0.3338, 0.0036], ["Ga", 0.8522, 0.6756, 0.0018], ["Ga", 0.8303, 0.1843, 0.003], ["N", 0.1645, 0.6579, 0.0105], ["N", 0.32, 0.9924, 0.0103], ["N", 0.1698, 0.1714, 0.0109], ["N", 0.3457, 0.501, 0.0101], ["N", 0.4987, 0.8311, 0.0129], ["N", 0.5071, 0.3311, 0.0123], ["N", 0.6809, 0.6787, 0.0117], ["N", 0.8353, 0.0134, 0.0113], ["N", 0.653, 0.1558, 0.0144], ["N", 0.8329, 0.5051, 0.0153], ["N", 0.0012, 0.8478, 0.015], ["N", 0.0042, 0.3382, 0.0142], ["Ga", 0.1673, 0.6651, 0.0502], ["Ga", 0.3312, 0.9998, 0.05], ["Ga", 0.1669, 0.167, 0.0496], ["Ga", 0.3352, 0.5001, 0.0495], ["Ga", 0.4997, 0.8327, 0.0509], ["Ga", 0.4998, 0.3328, 0.0507], ["Ga", 0.6683, 0.6682, 0.0505], ["Ga", 0.8344, 0.0014, 0.0504], ["Ga", 0.6645, 0.1644, 0.0523], ["Ga", 0.8338, 0.5011, 0.0527], ["Ga", 0.0003, 0.8359, 0.0521], ["Ga", 0.0018, 0.3344, 0.0518], ["N", 0.0, 0.5, 0.0636], ["N", 0.1667, 0.8333, 0.0636], ["N", 0.0, 0.0, 0.0636], ["N", 0.1667, 0.3333, 0.0636], ["N", 0.3333, 0.6667, 0.0636], ["N", 0.3333, 0.1667, 0.0636], ["N", 0.5, 0.5, 0.0636], ["N", 0.6667, 0.8333, 0.0636], ["N", 0.5, 0.0, 0.0636], ["N", 0.6667, 0.3333, 0.0636], ["N", 0.8333, 0.6667, 0.0636], ["N", 0.8333, 0.1667, 0.0636], ["Ga", 0.0, 0.5, 0.102], ["Ga", 0.1667, 0.8333, 0.102], ["Ga", 0.0, 0.0, 0.102], ["Ga", 0.1667, 0.3333, 0.102], ["Ga", 0.3333, 0.6667, 0.102], ["Ga", 0.3333, 0.1667, 0.102], ["Ga", 0.5, 0.5, 0.102], ["Ga", 0.6667, 0.8333, 0.102], ["Ga", 0.5, 0.0, 0.102], ["Ga", 0.6667, 0.3333, 0.102], ["Ga", 0.8333, 0.6667, 0.102], ["Ga", 0.8333, 0.1667, 0.102], ["N", 0.1667, 0.6667, 0.1146], ["N", 0.3333, 1.0, 0.1146], ["N", 0.1667, 0.1667, 0.1146], ["N", 0.3333, 0.5, 0.1146], ["N", 0.5, 0.8333, 0.1146], ["N", 0.5, 0.3333, 0.1146], ["N", 0.6667, 0.6667, 0.1146], ["N", 0.8333, 1.0, 0.1146], ["N", 0.6667, 0.1667, 0.1146], ["N", 0.8333, 0.5, 0.1146], ["N", 0.0, 0.8333, 0.1146], ["N", 1.0, 0.3333, 0.1146], ["Ga", 0.1667, 0.6667, 0.153], ["Ga", 0.3333, 1.0, 0.153], ["Ga", 0.1667, 0.1667, 0.153], ["Ga", 0.3333, 0.5, 0.153], ["Ga", 0.5, 0.8333, 0.153], ["Ga", 0.5, 0.3333, 0.153], ["Ga", 0.6667, 0.6667, 0.153], ["Ga", 0.8333, 1.0, 0.153], ["Ga", 0.6667, 0.1667, 0.153], ["Ga", 0.8333, 0.5, 0.153], ["Ga", 0.0, 0.8333, 0.153], ["Ga", 1.0, 0.3333, 0.153], ["N", 0.0, 0.5, 0.1656], ["N", 0.1667, 0.8333, 0.1656], ["N", 0.0, 0.0, 0.1656], ["N", 0.1667, 0.3333, 0.1656], ["N", 0.3333, 0.6667, 0.1656], ["N", 0.3333, 0.1667, 0.1656], ["N", 0.5, 0.5, 0.1656], ["N", 0.6667, 0.8333, 0.1656], ["N", 0.5, 0.0, 0.1656], ["N", 0.6667, 0.3333, 0.1656], ["N", 0.8333, 0.6667, 0.1656], ["N", 0.8333, 0.1667, 0.1656], ["Ga", 0.0, 0.5, 0.204], ["Ga", 0.1667, 0.8333, 0.204], ["Ga", 0.0, 0.0, 0.204], ["Ga", 0.1667, 0.3333, 0.204], ["Ga", 0.3333, 0.6667, 0.204], ["Ga", 0.3333, 0.1667, 0.204], ["Ga", 0.5, 0.5, 0.204], ["Ga", 0.6667, 0.8333, 0.204], ["Ga", 0.5, 0.0, 0.204], ["Ga", 0.6667, 0.3333, 0.204], ["Ga", 0.8333, 0.6667, 0.204], ["Ga", 0.8333, 0.1667, 0.204], ["N", 0.1667, 0.6667, 0.2166], ["N", 0.3333, 1.0, 0.2166], ["N", 0.1667, 0.1667, 0.2166], ["N", 0.3333, 0.5, 0.2166], ["N", 0.5, 0.8333, 0.2166], ["N", 0.5, 0.3333, 0.2166], ["N", 0.6667, 0.6667, 0.2166], ["N", 0.8333, 1.0, 0.2166], ["N", 0.6667, 0.1667, 0.2166], ["N", 0.8333, 0.5, 0.2166], ["N", 0.0, 0.8333, 0.2166], ["N", 1.0, 0.3333, 0.2166], ["H", 0.3333, 1.0, 0.2366], ["H", 0.1667, 0.1667, 0.2366], ["H", 0.3333, 0.5, 0.2366], ["H", 0.5, 0.8333, 0.2366], ["H", 0.6667, 0.6667, 0.2366], ["H", 0.6667, 0.1667, 0.2366], ["H", 0.8333, 0.5, 0.2366], ["H", 0.0, 0.8333, 0.2366], ["H", 1.0, 0.3333, 0.2366], ["O", 0.2678, 0.7166, 0.707], ["O", 0.3536, 0.8002, 0.6364], ["Ba", 0.2725, 0.226, 0.7418], ["O", 0.4481, 0.7589, 0.8605], ["Ba", 0.9253, 0.1655, 0.937], ["O", 0.5581, 0.1299, 0.6935], ["O", 0.8052, 0.6429, 0.8926], ["O", 0.1126, 0.9944, 0.7824], ["O", 0.5543, 0.7229, 0.633], ["O", 0.3436, 0.4113, 0.7063], ["O", 0.1511, 0.5472, 0.8298], ["O", 0.7777, 0.6748, 0.7582], ["O", 0.8822, 0.3128, 0.8867], ["O", 0.0677, 0.1333, 0.9027], ["Ba", 0.6859, 0.9295, 0.6739], ["O", 0.1225, 0.4139, 0.6606], ["O", 0.7703, 0.302, 0.735], ["O", 0.1563, 0.005, 0.7115], ["Ba", 0.9316, 0.7983, 0.6886], ["O", 0.0883, 0.7491, 0.5852], ["Ba", 0.3797, 0.428, 0.6085], ["O", 0.1367, 0.3389, 0.5892], ["O", 0.3904, 0.4928, 0.8863], ["Ba", 0.2984, 0.9102, 0.6767], ["O", 0.6635, 0.8602, 0.5873], ["Nb", 0.1705, 0.0478, 0.8174], ["Ba", 0.1866, 0.967, 0.6119], ["Nb", 0.2716, 0.6837, 0.8055], ["O", 0.3654, 0.8698, 0.8158], ["O", 0.9119, 0.9961, 0.654], ["Ba", 0.1482, 0.6709, 0.9369], ["Ba", 0.2173, 0.8514, 0.7447], ["O", 0.1963, 0.564, 0.8963], ["O", 0.6657, 0.8614, 0.9635], ["Nb", 0.3949, 0.6658, 0.8915], ["Nb", 0.5343, 0.8758, 0.94], ["Ba", 0.0049, 0.6033, 0.8713], ["O", 0.3728, 0.2045, 0.5877], ["O", 0.0608, 0.2679, 0.7488], ["O", 0.899, 0.5772, 0.7202], ["Ba", 0.6346, 0.8757, 0.8211], ["Ba", 0.6125, 0.5215, 0.8619], ["O", 0.6353, 0.0155, 0.6296], ["Ba", 0.7739, 0.7174, 0.939], ["Ba", 0.1272, 0.3214, 0.869], ["O", 0.6424, 0.0904, 0.8488], ["Ba", 0.365, 0.6041, 0.6728], ["O", 0.6828, 0.9955, 0.725], ["O", 0.5462, 0.7205, 0.9179], ["O", 0.7617, 0.7452, 0.8346], ["O", 0.9878, 0.6933, 0.9741], ["Ba", 0.5259, 0.6363, 0.7374], ["O", 0.1062, 0.8825, 0.8369], ["Ba", 0.8842, 0.0196, 0.757], ["O", 0.0787, 0.1324, 0.832], ["Nb", 0.6215, 0.1256, 0.7269], ["O", 0.4124, 0.6595, 0.7913], ["Ba", 0.576, 0.2036, 0.613], ["Nb", 0.7145, 0.2518, 0.8686], ["O", 0.6699, 0.5507, 0.5784], ["O", 0.474, 0.0716, 0.7508], ["O", 0.7703, 0.0977, 0.7895], ["Nb", 0.5055, 0.8409, 0.6123], ["O", 0.3643, 0.1996, 0.9614], ["Nb", 0.7639, 0.5041, 0.747], ["O", 0.7551, 0.3949, 0.8447], ["Ba", 0.0531, 0.4502, 0.7112], ["O", 0.4708, 0.9745, 0.5877], ["O", 0.8192, 0.3273, 0.9768], ["O", 0.6589, 0.0377, 0.923], ["O", 0.3591, 0.6758, 0.5894], ["O", 0.4872, 0.9881, 0.9638], ["Ba", 0.938, 0.8936, 0.8729], ["O", 0.7974, 0.4495, 0.7801], ["Ba", 0.1744, 0.0259, 0.9312], ["Ba", 0.5965, 0.2355, 0.9407], ["O", 0.3864, 0.8229, 0.913], ["O", 0.393, 0.2939, 0.6478], ["O", 0.6455, 0.6878, 0.6938], ["O", 0.1347, 0.3494, 0.9637], ["O", 0.131, 0.8345, 0.8974], ["Ba", 0.1195, 0.5942, 0.6191], ["O", 0.589, 0.5107, 0.9647], ["O", 0.3608, 0.1561, 0.8227], ["O", 0.0652, 0.7885, 0.6499], ["O", 0.361, 0.6913, 0.9615], ["Ba", 0.9118, 0.1411, 0.6126], ["O", 0.567, 0.2342, 0.8893], ["O", 0.1412, 0.6566, 0.7793], ["O", 0.7839, 0.2854, 0.5782], ["Ba", 0.9762, 0.3515, 0.7872], ["Ba", 0.3622, 0.4425, 0.9409], ["Ba", 0.9023, 0.6956, 0.8035], ["O", 0.9869, 0.9827, 0.5893], ["Ba", 0.5873, 0.1742, 0.7989], ["O", 0.9804, 0.981, 0.9622], ["Ba", 0.3582, 0.952, 0.8664], ["Ba", 0.7964, 0.7626, 0.6151], ["O", 0.5751, 0.4135, 0.7377], ["Ba", 0.1589, 0.2057, 0.6723], ["Ba", 0.5586, 0.4121, 0.6853]]}, "structure_after_r2scan": {"lattice_angstrom": [[9.567, 5.524, 0.0], [-9.567, 5.524, 0.0], [0.0, 0.0, 50.927]], "sites_fractional": [["Ga", 0.0012, 0.4997, 0.5455], ["Ga", 0.1526, 0.8219, 0.5533], ["Ga", 0.9964, 0.9989, 0.5526], ["Ga", 0.1648, 0.3297, 0.5536], ["Ga", 0.3404, 0.6644, 0.5535], ["Ga", 0.3377, 0.169, 0.5525], ["Ga", 0.5266, 0.5071, 0.5497], ["Ga", 0.6665, 0.8429, 0.551], ["Ga", 0.4869, 0.989, 0.5515], ["Ga", 0.6781, 0.3286, 0.5509], ["Ga", 0.8159, 0.6556, 0.5502], ["Ga", 0.8215, 0.18, 0.5497], ["N", 0.1718, 0.6642, 0.5392], ["N", 0.321, 0.9924, 0.5397], ["N", 0.1671, 0.1653, 0.5396], ["N", 0.3422, 0.4959, 0.5411], ["N", 0.4958, 0.83, 0.538], ["N", 0.5098, 0.3327, 0.5385], ["N", 0.6691, 0.6812, 0.5358], ["N", 0.8344, 0.0131, 0.5397], ["N", 0.6494, 0.1545, 0.5361], ["N", 0.8347, 0.5, 0.5376], ["N", 0.9882, 0.8261, 0.5392], ["N", 0.0006, 0.3331, 0.5379], ["Ga", 0.1698, 0.6687, 0.5001], ["Ga", 0.3318, 0.9993, 0.5011], ["Ga", 0.1669, 0.1663, 0.5011], ["Ga", 0.3347, 0.4996, 0.5015], ["Ga", 0.4997, 0.8332, 0.5002], ["Ga", 0.5006, 0.3323, 0.5002], ["Ga", 0.6668, 0.6691, 0.4988], ["Ga", 0.8337, 0.0015, 0.5008], ["Ga", 0.6637, 0.1644, 0.499], ["Ga", 0.8323, 0.5002, 0.499], ["Ga", 0.9986, 0.8329, 0.5008], ["Ga", 0.0007, 0.3318, 0.4994], ["N", 0.0, 0.5, 0.4874], ["N", 0.1667, 0.8333, 0.4874], ["N", 0.0, 0.0, 0.4874], ["N", 0.1667, 0.3333, 0.4874], ["N", 0.3333, 0.6667, 0.4874], ["N", 0.3333, 0.1667, 0.4874], ["N", 0.5, 0.5, 0.4874], ["N", 0.6667, 0.8333, 0.4874], ["N", 0.5, 0.0, 0.4874], ["N", 0.6667, 0.3333, 0.4874], ["N", 0.8333, 0.6667, 0.4874], ["N", 0.8333, 0.1667, 0.4874], ["Ga", 0.0, 0.5, 0.4489], ["Ga", 0.1667, 0.8333, 0.4489], ["Ga", 0.0, 0.0, 0.4489], ["Ga", 0.1667, 0.3333, 0.4489], ["Ga", 0.3333, 0.6667, 0.4489], ["Ga", 0.3333, 0.1667, 0.4489], ["Ga", 0.5, 0.5, 0.4489], ["Ga", 0.6667, 0.8333, 0.4489], ["Ga", 0.5, 0.0, 0.4489], ["Ga", 0.6667, 0.3333, 0.4489], ["Ga", 0.8333, 0.6667, 0.4489], ["Ga", 0.8333, 0.1667, 0.4489], ["N", 0.1667, 0.6667, 0.4364], ["N", 0.3333, 1.0, 0.4364], ["N", 0.1667, 0.1667, 0.4364], ["N", 0.3333, 0.5, 0.4364], ["N", 0.5, 0.8333, 0.4364], ["N", 0.5, 0.3333, 0.4364], ["N", 0.6667, 0.6667, 0.4364], ["N", 0.8333, 1.0, 0.4364], ["N", 0.6667, 0.1667, 0.4364], ["N", 0.8333, 0.5, 0.4364], ["N", 0.0, 0.8333, 0.4364], ["N", 1.0, 0.3333, 0.4364], ["Ga", 0.1667, 0.6667, 0.3979], ["Ga", 0.3333, 1.0, 0.3979], ["Ga", 0.1667, 0.1667, 0.3979], ["Ga", 0.3333, 0.5, 0.3979], ["Ga", 0.5, 0.8333, 0.3979], ["Ga", 0.5, 0.3333, 0.3979], ["Ga", 0.6667, 0.6667, 0.3979], ["Ga", 0.8333, 1.0, 0.3979], ["Ga", 0.6667, 0.1667, 0.3979], ["Ga", 0.8333, 0.5, 0.3979], ["Ga", 0.0, 0.8333, 0.3979], ["Ga", 1.0, 0.3333, 0.3979], ["N", 0.0, 0.5, 0.3854], ["N", 0.1667, 0.8333, 0.3854], ["N", 0.0, 0.0, 0.3854], ["N", 0.1667, 0.3333, 0.3854], ["N", 0.3333, 0.6667, 0.3854], ["N", 0.3333, 0.1667, 0.3854], ["N", 0.5, 0.5, 0.3854], ["N", 0.6667, 0.8333, 0.3854], ["N", 0.5, 0.0, 0.3854], ["N", 0.6667, 0.3333, 0.3854], ["N", 0.8333, 0.6667, 0.3854], ["N", 0.8333, 0.1667, 0.3854], ["Ga", 0.0, 0.5, 0.3469], ["Ga", 0.1667, 0.8333, 0.3469], ["Ga", 0.0, 0.0, 0.3469], ["Ga", 0.1667, 0.3333, 0.3469], ["Ga", 0.3333, 0.6667, 0.3469], ["Ga", 0.3333, 0.1667, 0.3469], ["Ga", 0.5, 0.5, 0.3469], ["Ga", 0.6667, 0.8333, 0.3469], ["Ga", 0.5, 0.0, 0.3469], ["Ga", 0.6667, 0.3333, 0.3469], ["Ga", 0.8333, 0.6667, 0.3469], ["Ga", 0.8333, 0.1667, 0.3469], ["N", 0.1667, 0.6667, 0.3344], ["N", 0.3333, 1.0, 0.3344], ["N", 0.1667, 0.1667, 0.3344], ["N", 0.3333, 0.5, 0.3344], ["N", 0.5, 0.8333, 0.3344], ["N", 0.5, 0.3333, 0.3344], ["N", 0.6667, 0.6667, 0.3344], ["N", 0.8333, 1.0, 0.3344], ["N", 0.6667, 0.1667, 0.3344], ["N", 0.8333, 0.5, 0.3344], ["N", 0.0, 0.8333, 0.3344], ["N", 1.0, 0.3333, 0.3344], ["H", 0.3333, 1.0, 0.3143], ["H", 0.1667, 0.1667, 0.3143], ["H", 0.3333, 0.5, 0.3143], ["H", 0.5, 0.8333, 0.3143], ["H", 0.6667, 0.6667, 0.3143], ["H", 0.6667, 0.1667, 0.3143], ["H", 0.8333, 0.5, 0.3143], ["H", 0.0, 0.8333, 0.3143], ["H", 1.0, 0.3333, 0.3143], ["Ga", 0.9858, 0.4903, 0.0001], ["Ga", 0.145, 0.8161, 0.001], ["Ga", 0.0006, 0.0047, 0.9977], ["Ga", 0.1657, 0.336, 0.9983], ["Ga", 0.3406, 0.6652, 0.9975], ["Ga", 0.338, 0.1706, 0.997], ["Ga", 0.5235, 0.5033, 0.9985], ["Ga", 0.6708, 0.8408, 0.9998], ["Ga", 0.4892, 0.9895, 0.0001], ["Ga", 0.6797, 0.3333, 0.0028], ["Ga", 0.8534, 0.6745, 0.0018], ["Ga", 0.8299, 0.1835, 0.0023], ["N", 0.166, 0.6577, 0.0108], ["N", 0.3214, 0.9915, 0.0103], ["N", 0.1705, 0.1704, 0.0108], ["N", 0.3454, 0.4998, 0.0101], ["N", 0.4999, 0.8305, 0.0129], ["N", 0.5078, 0.3307, 0.0123], ["N", 0.6816, 0.6772, 0.0117], ["N", 0.8359, 0.0128, 0.0111], ["N", 0.6533, 0.1557, 0.0143], ["N", 0.834, 0.5038, 0.015], ["N", 0.0019, 0.846, 0.015], ["N", 0.0035, 0.3371, 0.014], ["Ga", 0.1673, 0.665, 0.0502], ["Ga", 0.3313, 0.9995, 0.0499], ["Ga", 0.1671, 0.1669, 0.0495], ["Ga", 0.3352, 0.4999, 0.0494], ["Ga", 0.4998, 0.8327, 0.0508], ["Ga", 0.5, 0.3326, 0.0506], ["Ga", 0.6685, 0.6681, 0.0504], ["Ga", 0.8345, 0.0017, 0.0502], ["Ga", 0.6644, 0.1645, 0.052], ["Ga", 0.8337, 0.5008, 0.0525], ["Ga", 0.0004, 0.8357, 0.0521], ["Ga", 0.0016, 0.3342, 0.0517], ["N", 0.0, 0.5, 0.0636], ["N", 0.1667, 0.8333, 0.0636], ["N", 0.0, 0.0, 0.0636], ["N", 0.1667, 0.3333, 0.0636], ["N", 0.3333, 0.6667, 0.0636], ["N", 0.3333, 0.1667, 0.0636], ["N", 0.5, 0.5, 0.0636], ["N", 0.6667, 0.8333, 0.0636], ["N", 0.5, 0.0, 0.0636], ["N", 0.6667, 0.3333, 0.0636], ["N", 0.8333, 0.6667, 0.0636], ["N", 0.8333, 0.1667, 0.0636], ["Ga", 0.0, 0.5, 0.102], ["Ga", 0.1667, 0.8333, 0.102], ["Ga", 0.0, 0.0, 0.102], ["Ga", 0.1667, 0.3333, 0.102], ["Ga", 0.3333, 0.6667, 0.102], ["Ga", 0.3333, 0.1667, 0.102], ["Ga", 0.5, 0.5, 0.102], ["Ga", 0.6667, 0.8333, 0.102], ["Ga", 0.5, 0.0, 0.102], ["Ga", 0.6667, 0.3333, 0.102], ["Ga", 0.8333, 0.6667, 0.102], ["Ga", 0.8333, 0.1667, 0.102], ["N", 0.1667, 0.6667, 0.1146], ["N", 0.3333, 1.0, 0.1146], ["N", 0.1667, 0.1667, 0.1146], ["N", 0.3333, 0.5, 0.1146], ["N", 0.5, 0.8333, 0.1146], ["N", 0.5, 0.3333, 0.1146], ["N", 0.6667, 0.6667, 0.1146], ["N", 0.8333, 1.0, 0.1146], ["N", 0.6667, 0.1667, 0.1146], ["N", 0.8333, 0.5, 0.1146], ["N", 0.0, 0.8333, 0.1146], ["N", 1.0, 0.3333, 0.1146], ["Ga", 0.1667, 0.6667, 0.153], ["Ga", 0.3333, 1.0, 0.153], ["Ga", 0.1667, 0.1667, 0.153], ["Ga", 0.3333, 0.5, 0.153], ["Ga", 0.5, 0.8333, 0.153], ["Ga", 0.5, 0.3333, 0.153], ["Ga", 0.6667, 0.6667, 0.153], ["Ga", 0.8333, 1.0, 0.153], ["Ga", 0.6667, 0.1667, 0.153], ["Ga", 0.8333, 0.5, 0.153], ["Ga", 0.0, 0.8333, 0.153], ["Ga", 1.0, 0.3333, 0.153], ["N", 0.0, 0.5, 0.1656], ["N", 0.1667, 0.8333, 0.1656], ["N", 0.0, 0.0, 0.1656], ["N", 0.1667, 0.3333, 0.1656], ["N", 0.3333, 0.6667, 0.1656], ["N", 0.3333, 0.1667, 0.1656], ["N", 0.5, 0.5, 0.1656], ["N", 0.6667, 0.8333, 0.1656], ["N", 0.5, 0.0, 0.1656], ["N", 0.6667, 0.3333, 0.1656], ["N", 0.8333, 0.6667, 0.1656], ["N", 0.8333, 0.1667, 0.1656], ["Ga", 0.0, 0.5, 0.204], ["Ga", 0.1667, 0.8333, 0.204], ["Ga", 0.0, 0.0, 0.204], ["Ga", 0.1667, 0.3333, 0.204], ["Ga", 0.3333, 0.6667, 0.204], ["Ga", 0.3333, 0.1667, 0.204], ["Ga", 0.5, 0.5, 0.204], ["Ga", 0.6667, 0.8333, 0.204], ["Ga", 0.5, 0.0, 0.204], ["Ga", 0.6667, 0.3333, 0.204], ["Ga", 0.8333, 0.6667, 0.204], ["Ga", 0.8333, 0.1667, 0.204], ["N", 0.1667, 0.6667, 0.2166], ["N", 0.3333, 1.0, 0.2166], ["N", 0.1667, 0.1667, 0.2166], ["N", 0.3333, 0.5, 0.2166], ["N", 0.5, 0.8333, 0.2166], ["N", 0.5, 0.3333, 0.2166], ["N", 0.6667, 0.6667, 0.2166], ["N", 0.8333, 1.0, 0.2166], ["N", 0.6667, 0.1667, 0.2166], ["N", 0.8333, 0.5, 0.2166], ["N", 0.0, 0.8333, 0.2166], ["N", 1.0, 0.3333, 0.2166], ["H", 0.3333, 1.0, 0.2366], ["H", 0.1667, 0.1667, 0.2366], ["H", 0.3333, 0.5, 0.2366], ["H", 0.5, 0.8333, 0.2366], ["H", 0.6667, 0.6667, 0.2366], ["H", 0.6667, 0.1667, 0.2366], ["H", 0.8333, 0.5, 0.2366], ["H", 0.0, 0.8333, 0.2366], ["H", 1.0, 0.3333, 0.2366], ["O", 0.2903, 0.7248, 0.707], ["O", 0.3663, 0.8007, 0.6376], ["Ba", 0.2836, 0.205, 0.7421], ["O", 0.4536, 0.748, 0.8605], ["Ba", 0.9297, 0.1565, 0.9361], ["O", 0.5758, 0.147, 0.6918], ["O", 0.8171, 0.6255, 0.8946], ["O", 0.1169, 0.9705, 0.7823], ["O", 0.5575, 0.713, 0.6322], ["O", 0.3542, 0.4031, 0.7077], ["O", 0.1641, 0.5222, 0.8268], ["O", 0.7836, 0.6562, 0.7592], ["O", 0.8916, 0.2959, 0.885], ["O", 0.0809, 0.1258, 0.9033], ["Ba", 0.7027, 0.9167, 0.6725], ["O", 0.1334, 0.4144, 0.6638], ["O", 0.7915, 0.299, 0.7348], ["O", 0.1674, 0.9916, 0.7112], ["Ba", 0.9442, 0.7781, 0.6902], ["O", 0.0988, 0.7692, 0.5871], ["Ba", 0.3788, 0.4213, 0.6093], ["O", 0.1417, 0.332, 0.5889], ["O", 0.3998, 0.4837, 0.8868], ["Ba", 0.3159, 0.9207, 0.6774], ["O", 0.666, 0.8536, 0.5869], ["Nb", 0.1785, 0.0249, 0.8169], ["Ba", 0.1738, 0.9855, 0.6157], ["Nb", 0.2944, 0.6497, 0.8023], ["O", 0.371, 0.8389, 0.8093], ["O", 0.9305, 0.9911, 0.6504], ["Ba", 0.1481, 0.6608, 0.9359], ["Ba", 0.2327, 0.8325, 0.7463], ["O", 0.2024, 0.5523, 0.8958], ["O", 0.6662, 0.854, 0.9637], ["Nb", 0.4011, 0.6558, 0.8917], ["Nb", 0.5335, 0.8669, 0.9403], ["Ba", 0.0159, 0.594, 0.87], ["O", 0.3733, 0.1974, 0.5876], ["O", 0.0716, 0.2426, 0.749], ["O", 0.9325, 0.581, 0.7239], ["Ba", 0.6486, 0.8607, 0.8216], ["Ba", 0.623, 0.5094, 0.8634], ["O", 0.6437, 0.0077, 0.6296], ["Ba", 0.7763, 0.7105, 0.9392], ["Ba", 0.1406, 0.3118, 0.8681], ["O", 0.6496, 0.0829, 0.8468], ["Ba", 0.3742, 0.6051, 0.6736], ["O", 0.7013, 0.0027, 0.7211], ["O", 0.5496, 0.7117, 0.9185], ["O", 0.7767, 0.7329, 0.8368], ["O", 0.9932, 0.6942, 0.9738], ["Ba", 0.5371, 0.6128, 0.738], ["O", 0.1168, 0.8603, 0.8365], ["Ba", 0.8868, 0.9974, 0.7544], ["O", 0.092, 0.1113, 0.8329], ["Nb", 0.6383, 0.1294, 0.7245], ["O", 0.4477, 0.6316, 0.7944], ["Ba", 0.5716, 0.1898, 0.6137], ["Nb", 0.7252, 0.2432, 0.8672], ["O", 0.6706, 0.5476, 0.5781], ["O", 0.4891, 0.066, 0.7482], ["O", 0.7758, 0.0709, 0.7883], ["Nb", 0.5106, 0.8347, 0.6122], ["O", 0.3675, 0.1955, 0.9614], ["Nb", 0.7819, 0.4915, 0.7474], ["O", 0.7713, 0.392, 0.8446], ["Ba", 0.0815, 0.4497, 0.7158], ["O", 0.48, 0.9706, 0.5874], ["O", 0.8165, 0.3236, 0.976], ["O", 0.6603, 0.0288, 0.9235], ["O", 0.3609, 0.6733, 0.5896], ["O", 0.4868, 0.9822, 0.9636], ["Ba", 0.9572, 0.885, 0.8735], ["O", 0.8113, 0.435, 0.7806], ["Ba", 0.178, 0.0121, 0.9325], ["Ba", 0.6012, 0.2285, 0.9398], ["O", 0.3906, 0.8128, 0.9124], ["O", 0.378, 0.2649, 0.6476], ["O", 0.6611, 0.6774, 0.6936], ["O", 0.1342, 0.3455, 0.9635], ["O", 0.1425, 0.8286, 0.8965], ["Ba", 0.1251, 0.6137, 0.6214], ["O", 0.5883, 0.5064, 0.9649], ["O", 0.3691, 0.1288, 0.8213], ["O", 0.0739, 0.7773, 0.6504], ["O", 0.3604, 0.6874, 0.9616], ["Ba", 0.9137, 0.1432, 0.6121], ["O", 0.5789, 0.2272, 0.888], ["O", 0.1851, 0.605, 0.7719], ["O", 0.7836, 0.2845, 0.5785], ["Ba", 0.9848, 0.3268, 0.7874], ["Ba", 0.3613, 0.4291, 0.9404], ["Ba", 0.902, 0.6761, 0.8045], ["O", 0.9826, 0.9838, 0.5883], ["Ba", 0.5949, 0.1512, 0.7965], ["O", 0.9821, 0.9762, 0.9623], ["Ba", 0.3696, 0.9403, 0.8647], ["Ba", 0.8018, 0.7604, 0.6139], ["O", 0.5957, 0.3989, 0.7359], ["Ba", 0.1566, 0.201, 0.6745], ["Ba", 0.5561, 0.3972, 0.6843]]}, "definitions": "The barrier for holes is the channel's valence edge less the insulator's, and that for electrons is the insulator's conduction edge less the channel's. By our own rule, the glass's valence edge passes over one filled level for every 20 anions, which in oxides usually puts it 0.2 to 0.7 eV under the highest, and with nitrogen can put it further. Its conduction edge passes over up to as many empty levels that are spread over fewer than ten atoms.", "run_times": ["r²SCAN and HSE06 on the channel's crystal (4 atoms): 11 s on 16 vCPUs (Intel Xeon).", "melt, quench and vibrations of the glass with PET-MAD, 6 runs (92 atoms): 1,132 to 1,307 s each on 4 vCPUs (Intel Xeon).", "r²SCAN relaxation of the glass in the DFT code, 6 runs (92 atoms): 484 to 1,802 s each on 16 vCPUs (Intel Xeon).", "levels of the glass in the DFT code, once with HSE06 and twice with dielectric-dependent PBE0, 6 runs (92 atoms): 371 to 509 s each on 16 vCPUs (Intel Xeon).", "melt and quench of the insulator on the channel with PET-MAD, 10 runs (269 atoms): 1,080 to 2,506 s each on 16 vCPUs (AMD EPYC).", "r²SCAN relaxation of the stack in the DFT code, 10 runs (359 atoms): 585 to 1,638 s each on 16 vCPUs (Intel Xeon)."]}